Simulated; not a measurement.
{"formula": "BaFeO4", "space_group": "Pnma", "property": "orbital make-up of the electronic states", "method": {"name": "r²SCAN+U (U = 2.5 eV on Fe), with Löwdin's projections of the states", "program": "our DFT code", "known_error": "In our tests on eleven compounds of Cr to Ni, VASP's U, which acts on other orbitals than our DFT code's, gave the d states 1 to 9 points more of the valence edge, in one made the lowest empty state another band's, and moved the d states' centre up by up to 0.4 eV and the anion's p down by up to 0.6 in the five where those were compared, while another choice of orbitals often changes a share by 10 to 60% of itself."}, "notes": ["Our DFT code projects the states on free atoms' orbitals, made orthogonal by Löwdin's method, and our own script averages over energy, so counts and shares are approximate.", "A shell's centre is the mean energy of the middle 80% of its filled states, over all its element's atoms, and its marks are the means around their 10% and 90% points. Its count includes its share of the bonds, so a formally empty shell has one too.", "What a shell has below the lowest energy that is counted, as in the 2s bands of N, O and F, is left out, so its count can be short.", "Energies are from the valence-band top, and states are counted down to −12 eV, or −17 for Ba 5p. A shell may have gaps between its marks, so its centre is a mean and needn't be a level. Weight in a distant band can pull a mark far out, and the centre too.", "The U lowers the filled states of the shell that it acts on and raises the empty ones, so these figures depend on its size.", "The shares of the highest filled and the lowest empty state are means over any states that are degenerate with them. Those within 0.3 eV can differ, since a flatter band nearby can outweigh that state.", "The rest of the states lies in shells that aren't named, such as most elements' outer s, or in no orbital, as between the atoms. Most metals' empty p shells aren't projected on, so their neighbours' counts and shares take in part of that weight.", "The empty d shell of Ba is projected on for the shares, and not for the counts.", "The d shell of Ba is wide enough to take in part of the neighbours' states, so its weight in the filled states can be too high.", "These states are calculated without spin–orbit coupling, which would split Ba 5p.", "The remaining notes are on the crystal's structure and ground state.", "In our tests on oxides, the gap in r²SCAN with a U missed measured ones by 0.5 eV on average, and was about as often too wide as too narrow.", "r²SCAN+U can choose the wrong magnetic order, or give one to a crystal that really has none."], "caution": "The crystal's structure or ground state is in some doubt; see the notes after the results.", "values": {"filled_shells": {"Ba 5p": {"electrons_per_atom": 5.9, "centre_eV": -10.36, "lower_mark_eV": -10.5, "upper_mark_eV": -9.5}, "Fe 3d": {"electrons_per_atom": 5.7, "centre_eV": -4.93, "lower_mark_eV": -6.3, "upper_mark_eV": -2.1}, "O 2p": {"electrons_per_atom": 4.8, "centre_eV": -2.42, "lower_mark_eV": -4.9, "upper_mark_eV": -0.6}}, "shares_within_0.3_eV_of_the_valence_band_top_percent": {"O 2p": 74, "Fe 3d": 21, "Ba 5d": 2, "the rest": 2}, "shares_within_0.3_eV_of_the_conduction_band_bottom_percent": {"O 2p": 51, "Fe 3d": 42, "Ba 5d": 2, "the rest": 5}, "shares_of_the_highest_filled_state_percent": {"O 2p": 75, "Fe 3d": 21, "Ba 5d": 1, "the rest": 2}, "shares_of_the_lowest_empty_state_percent": {"O 2p": 50, "Fe 3d": 43, "Ba 5d": 2, "the rest": 6}}, "structure": {"cell": {"a": 9.108, "b": 5.465, "c": 7.318}, "sites": [["Ba", "4c", 0.1822, 0.25, 0.1566], ["Fe", "4c", 0.0626, 0.25, 0.6929], ["O", "4c", 0.1933, 0.25, 0.54], ["O", "4c", 0.3971, 0.25, 0.89], ["O", "8d", 0.0843, 0.0079, 0.8244]], "relaxed_in": "r²SCAN+U (U = 2.5 eV on Fe)", "starting_structure": "a calculated one from the Materials Project"}, "ground_state": {"method": "r²SCAN+U", "program": "our DFT code", "energy_above_hull_meV_per_atom": 122, "magnetic_order": "antiferromagnetic"}, "notes_on_the_results": {"notes": ["The highest energy at which Ba 5p holds most of the states is −10.06 eV, and the next band begins 3.70 eV above that.", "The remaining notes are on the crystal's structure and ground state.", "The electrons with a U may settle in several states, and this is the lowest that a search found in this cell."]}, "run_times": {"this_property": ["Our DFT code, r²SCAN+U single point with density of states, 2 runs (24 atoms, 60 k-points, 480-point k-mesh for the density of states, spin-polarised): 3.1 to 3.4 min each on 16 vCPUs (Intel Xeon).", "Of these, the runs added for the analysis of the shells (methods run: r²SCAN+U) used 55 vCPU-minutes.", "Of these, the runs added for the analysis of the band edges (methods run: r²SCAN+U) used 50 vCPU-minutes.", "A calculation may also rest on runs that weren't added for it."]}}